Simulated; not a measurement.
{"formula": "ZnInGaO4", "space_group": "R3m", "property": "point defect", "of": {"defect": "Mg on Zn's site"}, "method": {"name": "r²SCAN supercell at one k-point, searched from several starting structures in PBEsol, corrected for its size, and set against HSE06's band edges, with the energies of the states that are stable or nearly so from a larger supercell of 175 atoms", "program": "VASP 6.6.1, with our DFT code for the band edges and the permittivity, and pydefect 0.10.1 for the correction", "known_error": "This sort of defect wasn't checked systematically, but donors' levels deeper than 0.1 eV were 0.4 eV from measured ones on average, and anion vacancies' 0.6 eV; formation energies were 0.5 eV off for Schottky and Frenkel pairs, nearly all in halides, and a like calculation of neutral oxygen vacancies was 0.8 eV off; those tests had no larger supercell."}, "notes": ["Charges from +2 to −2 were calculated, in a supercell of 63 atoms whose images lie 9.9 Å apart. There, at one mean-value k-point, away from Γ, VASP relaxed 19 defect structures with PBEsol, and then, with r²SCAN, the best at each charge that the defect held. A relaxation stops, often at its first step in the second functional, once it is predicted to gain under 4 meV more in the first or 8 meV in the second, and that gain is counted. One that runs out of steps may have up to 50 meV left. The size correction (after Kumagai and Oba) uses a static permittivity of 9.4 to 13.0 by axis.", "An electron that might trap itself beside it wasn't sought. Only the nearest neighbours are listed, so longer bonds may be left out. HSE06 often makes so wide a gap too narrow, by a few tenths of an eV or, in the widest, by over 2 eV, so levels may lie further from one edge or both than is given, and one just inside the true gap may be missed. The edges' error also passes into the formation energies of charged states, and of those with a shallow or localised carrier.", "The remaining notes are on the crystal's structure and ground state.", "The gap of an oxide of Zn, Cd, In or tetravalent Sn in r²SCAN is often half the real one."], "caution": "Some of these results are doubtful; see the notes after them.", "structure": {"cell": {"a": 3.311, "c": 25.764}, "sites": [["Zn", "3a", 0, 0, 0], ["In", "3a", 0, 0, 0.2157], ["Ga", "3a", 0, 0, 0.4316], ["O", "3a", 0, 0, 0.0977], ["O", "3a", 0, 0, 0.3553], ["O", "3a", 0, 0, 0.5074], ["O", "3a", 0, 0, 0.9235]], "relaxed_in": "r²SCAN", "starting_structure": "a calculated one from the Materials Project"}, "values": {"host_band_gap_eV": 3.01, "stable_charges": [0], "transition_levels": [], "formation_energy_with_fermi_level_at_valence_band_top_eV": {"0": -0.04}, "formation_energy_with_fermi_level_in_mid_gap_eV": -0.04, "growth_for_these_energies": {"favours_the_defect": "most", "chemical_potentials_from_elements_at_0_K_eV": {"Mg": -2.88, "Zn": -0.21}, "in_equilibrium_with": ["the phases into which the crystal would decompose, in its place", "solid ZnO from the Materials Project", "solid MgO from the Materials Project"]}}, "ground_state": {"method": "r²SCAN", "program": "our DFT code", "energy_above_hull_meV_per_atom": 22, "magnetic_order": "none"}, "notes_on_the_results": {"notes": ["Aligned by the mean electrostatic potential, HSE06's valence-band top lies 0.96 eV below r²SCAN's, and its conduction-band bottom 0.29 eV above r²SCAN's, whose gap is 1.76 eV with the supercell's settings. Unless it is said below, a deep level stays put while those edges move, so its depth changes by that edge's shift.", "With r²SCAN, VASP also relaxed the states that are stable or nearly so in a larger supercell, of 175 atoms whose images lie 12.8 Å apart, and corrected them likewise. That changed their energies by +0.10 eV at +1 with the hole trapped and 0.00 eV at 0. The results include those changes, while the structures, the relaxation that follows a capture and any other state's energy are the first cell's. Counting from the valence-band top, the first cell alone gave (+1/0) at 0.31 eV. Not all of that is settled.", "At a charge of 0, it has 5 O at 1.99 to 2.36 Å, where Zn had 5 O at 1.97 to 2.52 Å. At a charge of +1 the defect has the localised hole. 73% of its orbital is on one O. The O's bond to Ga, of 1.97 Å, lengthens by 0.71 Å, its 2 bonds to Zn, of 1.98 Å, hardly change, and its bond to Mg, of 1.99 Å, hardly changes. The O moves 0.44 Å relative to those neighbours.", "At a charge of +2 it or the atoms near it can rearrange, but the best such structure that was found misses being stable by 0.47 eV where it comes nearest: it has 5 O at 1.92 to 2.07 Å, where Zn had 4 O at 1.99 Å, and lies 0.4 Å off the site, and 2 O atoms have moved 0.8 Å off their sites, and two O have formed a bond of 1.58 Å.", "These energies put the crystal 22 meV per atom above its competing phases of other formulas, which is within the functional's error, so it is taken as level with them, which narrows the chemical potentials' range or fixes them.", "The following capture's numbers are only for information, and aren't settled, since the energy of one of its two charges isn't. At a charge of +1 the defect can capture an electron from the conduction-band bottom, which frees 2.80 eV. The atoms then move, by 4.7 amu^½ Å in mass-weighted distance, and give 1.48 eV to phonons, so the emission peaks at 1.31 eV. Of that relaxation, 0.31 eV is the correction for the cell's size, mostly for the ions' polarisation beyond it. The motion and its forces are only those within the cell. By the forces that set off that motion, the phonons' mean energy is 36 meV, and so the Huang–Rhys factor is 41. That makes the band 0.55 eV wide at half its height in the cold, and 0.70 eV at 300 K. The two states' parabolas cross 0.29 eV up, which is the classical barrier to capture without light. Any error in HSE06's gap passes into these energies.", "A hole traps itself beside it by 0.21 eV, and in the perfect crystal by perhaps 0.25 eV, so the defect hardly binds it, and the energy and levels at a charge of +1 aren't counted.", "These numbers aren't settled, and are only for information. With the Fermi level at the valence-band top, the formation energy came out at 0.22 eV at a charge of +2 and −0.25 eV at +1. A localised carrier's energy is from an orbital of the distorted cell without it, and moves with its band edge from r²SCAN to HSE06. Counted from the valence-band top, the runs put the level (+1/0) at 0.21 eV.", "O₂ is taken as no richer than at 1000 K and 1 bar, and all else is at 0 K. When neutral it costs about nothing, so it mixes freely with the host.", "This defect has settled charges or levels only in r²SCAN, so no other functional confirms them. The defect wasn't calculated in DD-RSH-CAM.", "Across a series of dopants on Zn's site in this crystal, r²SCAN, HSE06 and DD-RSH-CAM mostly agree on the trend of the levels that all three give as values. Among 15 dopants, 74 pairs of those levels have the same charges and lie at least 5% of the gap apart in some functional, and all three put 62 of these pairs in the same order. That leaves out any level that one of them doesn't settle, on which they may agree less. On whether a dopant can turn positive, negative, both or neither anywhere in the gap, they agree for 13 of the 15 whose stable charges all three give."]}, "run_times": {"this_property": ["Our DFT code, r²SCAN single point (7 atoms, 121 k-points): 4 s on 4 vCPUs (AMD EPYC).", "Our DFT code, HSE06 single point with band energies (7 atoms, 121 k-points, bands at 3 k-points): 31 s on 16 vCPUs (AMD EPYC).", "Our DFT code, r²SCAN single point with band energies (7 atoms, 432 k-points, bands at 4 k-points): 5 s on 4 vCPUs (AMD EPYC).", "Our DFT code, r²SCAN DFPT Γ-point phonons, permittivity and Born charges with their ground state (7 atoms, 256 k-points, further k-points of its own for the field's response): 15 s on 16 vCPUs (AMD EPYC).", "pydefect, finite-size charge corrections, 23 runs: 2 to 3 s each on 4 vCPUs, summing to 48 s.", "Its runs, timed or not, include those on the perfect crystal, and any on an element, but not those behind its hull of competing phases."]}}